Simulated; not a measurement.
{"material": "amorphous SiO₂/largely crystalline HfO₂ with an oxide layer of 50% Mo and 50% Zr", "family": "dipole layers between amorphous silica and largely crystalline hafnia", "design": {"dopant": "Zr", "codopant": "Mo", "share": 50}, "added_cations_1e14_per_cm2": {"Mo": 3.63, "Zr": 3.63}, "method": "Learned potentials made this structure. NEP89 quenched the two films, and PET-MAD relaxed them, and then, with every mass set to 25 u, melted the middle of the stack at 5000 K, held it at 3200 K for 4.5 ps, cooled it to 1400 K in 9 ps and then to 100 K, and relaxed it. r²SCAN at 500 eV (PAW, Γ point, dipole correction) then relaxed it for up to 12 steps, towards 0.12 eV/Å. Atoms tagged 0 stayed where the potentials put them, and those tagged 2 moved as one body. The undoped stacks' and crystalline oxides' values were calculated beforehand in the DFT code, with the same PAW files. A threshold shift is the vacuum step of a blank, which is the same stack with a layer of HfO₂, less this stack's.", "check_against_measurements": "This method missed its check: for six elements, differences between mean shifts were 0.32 V off, where 0.25 was allowed and predicting no change gives 0.44. That supports a large change's direction, and not its size. The other quantities are unchecked. No measured shift was compared for Mo. No measured shift was compared for Zr.", "limits": "There is no silicon channel, gate metal or fixed charge, and the layer was put at the interface by hand. The potentials have no explicit long-range electrostatics. PET-MAD's energies favour large dipoles more than r²SCAN's do, so it probably exaggerates differences between layers. The slab's free faces can set its gap. The melt's height is fixed by an assumed volume for each oxide, which the added thickness mostly repeats.", "note": "This is one small glass. Its step scatters from glass to glass by 0.6 to 1.2 V, depending on the layer, so only the mean of many is a prediction. A state's shares are as the DFT code divides it among the atoms, and another division would give other shares.", "zero_of_the_shifts": "The blank only adds HfO₂ to HfO₂, which should shift nothing, yet its vacuum step lies 0.26 ± 0.05 V from that of the stack with no layer, for an unknown cause. So the zero of these shifts is unsure by about that much, and those from the blank were mostly more negative than the measured ones. This layer's mean shift is negative from the blank and positive from the stack with no layer, so the calculation doesn't show which way it moves a threshold.", "threshold_shift_of_all_cells_V": {"mean": -0.153, "standard_error": 0.071, "cells": 123, "mean_from_the_stack_with_no_layer": 0.115}, "r2SCAN": {"vacuum_step_hafnia_less_silica_eV": -1.485, "slab_gap_eV": 2.332, "highest_filled_state_shares": {"O": 0.95, "Si": 0.0, "Hf": 0.02, "Zr": 0.01, "Mo": 0.01}, "lowest_empty_state_shares": {"O": 0.39, "Si": 0.01, "Hf": 0.04, "Zr": 0.0, "Mo": 0.56}, "threshold_shift_V": 0.509, "largest_force_left_eV_per_angstrom": 0.401, "dopants": {"Mo": {"effective_coordination_number": 4.02, "oxygen_bond_angstrom": 1.792, "share_of_its_oxygens_on_Si": 0.22, "share_of_its_oxygens_on_Hf": 0.5}, "Zr": {"effective_coordination_number": 5.63, "oxygen_bond_angstrom": 2.101, "share_of_its_oxygens_on_Si": 0.09, "share_of_its_oxygens_on_Hf": 0.87}}, "Si_O_Si_bridges": 45, "oxygens_on_one_Si": 6, "O_O_bonds": 0}, "structure_from_the_learned_potentials": {"cell_angstrom": [10.5, 10.5, 30.0], "elements": "O O O O O O Si O Si Si Si O O O O O Si Si Si O O O O O O Si Si Si O O O Si O O O O Si O O O O Si O O O O Si Si O O Si Si O O Si O O O O O Si Si Si Si O O O Si O O O Si O O Hf O O Hf O Hf O O O Hf O Hf O O O O Hf O Hf Hf Hf Hf O O O O O O Hf O O O Hf O Hf O O O O Hf O O Hf Hf O O O Hf O O Hf O Hf O O O Hf Hf O O O Hf Hf O O O O Hf O O Zr O O O Mo O O Zr Mo O O O Zr O O Mo O O O Zr O O Mo O O O O O", "tags": "1011100110110100010100100110001000010111100100001000111100111110010101012111221222212211122121112112112221111211222212122112211221112212211122211111111111111111111111111111", "positions_angstrom": [[7.972, 2.213, 10.29], [5.072, 6.774, 6.459], [5.046, 6.792, 10.033], [8.53, 2.284, 13.047], [0.782, 8.2, 12.01], [7.881, 7.636, 6.122], [1.552, 8.604, 6.464], [6.715, 8.551, 10.99], [4.425, 5.336, 9.633], [4.148, 9.952, 6.297], [7.694, 9.823, 11.016], [3.18, 4.792, 10.519], [2.979, 3.093, 6.366], [3.57, 0.831, 13.112], [3.766, 5.393, 8.189], [9.77, 1.144, 8.554], [4.413, 2.364, 6.598], [3.046, 10.436, 11.861], [8.202, 1.289, 8.958], [5.66, 4.34, 9.996], [1.189, 4.68, 7.948], [5.832, 3.13, 6.29], [1.405, 0.174, 11.868], [2.469, 7.542, 7.329], [9.342, 5.638, 5.401], [0.816, 6.662, 11.494], [3.872, 0.995, 14.703], [9.357, 4.074, 5.848], [6.7, 7.83, 8.314], [0.802, 9.751, 7.328], [1.09, 6.559, 9.909], [0.252, 5.694, 8.809], [4.373, 0.968, 5.75], [9.897, 6.681, 7.809], [2.63, 5.498, 5.866], [7.833, 6.518, 10.046], [3.447, 0.871, 8.751], [7.008, 0.401, 11.975], [0.537, 9.654, 9.748], [6.072, 2.748, 12.08], [9.843, 6.118, 11.851], [7.42, 2.819, 6.57], [1.883, 1.278, 8.568], [7.615, 4.728, 11.761], [0.444, 3.66, 5.76], [4.423, 2.023, 8.186], [1.805, 4.212, 6.491], [0.62, 0.262, 8.567], [3.604, 0.449, 10.379], [3.784, 10.035, 7.89], [9.432, 7.019, 6.269], [6.34, 7.835, 6.736], [3.246, 8.879, 12.333], [9.681, 4.816, 9.693], [6.532, 7.426, 9.849], [0.429, 2.737, 11.193], [8.34, 2.939, 5.162], [7.462, 1.465, 7.503], [6.288, 4.598, 15.443], [4.874, 5.075, 12.429], [6.058, 4.265, 11.592], [8.731, 5.467, 10.844], [3.28, 4.891, 12.123], [3.541, 6.37, 6.914], [8.438, 3.956, 7.246], [7.751, 10.31, 9.47], [2.795, 9.296, 5.592], [7.48, 1.951, 11.893], [5.598, 9.187, 6.172], [9.219, 9.667, 11.609], [0.24, 7.899, 5.725], [0.304, 9.622, 11.329], [7.824, 3.164, 22.82], [0.475, 1.562, 13.835], [2.596, 6.566, 20.695], [3.362, 6.135, 18.79], [7.824, 10.165, 22.821], [3.985, 1.41, 23.317], [0.905, 9.837, 19.912], [1.32, 6.659, 24.413], [7.868, 1.412, 24.778], [10.352, 6.661, 23.019], [10.351, 3.161, 23.021], [7.734, 3.022, 20.695], [2.615, 4.91, 24.789], [1.32, 3.159, 24.413], [1.165, 7.192, 19.407], [0.056, 5.837, 17.497], [8.958, 6.814, 19.219], [7.867, 4.912, 24.776], [6.575, 3.159, 24.407], [3.385, 8.391, 21.158], [9.238, 4.91, 23.305], [2.659, 10.26, 20.692], [2.297, 3.329, 20.7], [7.584, 6.871, 20.675], [0.174, 1.41, 24.833], [1.312, 1.59, 20.831], [9.17, 8.457, 21.156], [5.428, 1.409, 24.838], [8.696, 4.905, 21.066], [3.14, 8.629, 17.193], [1.321, 10.159, 24.413], [0.173, 4.911, 24.835], [2.574, 6.663, 22.831], [6.244, 6.007, 19.558], [0.932, 10.464, 16.261], [9.061, 1.408, 21.21], [7.847, 10.074, 20.729], [10.35, 10.159, 23.022], [1.241, 1.126, 17.876], [3.863, 1.429, 21.175], [5.098, 10.16, 23.026], [6.574, 6.658, 24.406], [2.615, 1.413, 24.79], [5.427, 8.408, 24.838], [0.195, 5.106, 15.554], [9.238, 1.41, 23.305], [5.817, 3.453, 20.409], [2.573, 3.164, 22.83], [7.825, 6.663, 22.82], [5.038, 1.663, 19.369], [1.074, 3.468, 18.886], [2.615, 8.412, 24.787], [3.987, 8.409, 23.316], [9.121, 3.108, 19.205], [10.436, 1.403, 19.399], [5.427, 4.909, 24.838], [7.867, 8.411, 24.775], [9.041, 10.287, 19.052], [1.966, 6.9, 17.479], [10.119, 8.528, 19.069], [0.173, 8.408, 24.835], [5.098, 3.159, 23.026], [1.827, 9.434, 14.656], [6.575, 10.158, 24.407], [9.238, 8.409, 23.305], [3.507, 3.03, 19.111], [3.945, 10.34, 19.112], [1.096, 5.03, 20.849], [5.099, 6.659, 23.024], [3.985, 4.909, 23.317], [2.573, 10.166, 22.831], [0.492, 8.678, 17.241], [4.97, 4.696, 18.941], [2.616, 1.302, 15.735], [3.73, 4.913, 21.124], [7.322, 2.071, 15.83], [5.878, 3.135, 16.139], [2.152, 5.205, 16.429], [6.236, 3.284, 18.046], [9.162, 2.406, 15.009], [2.31, 7.937, 13.836], [2.176, 6.154, 12.361], [3.639, 7.314, 14.65], [2.714, 3.576, 12.861], [2.271, 3.083, 17.115], [9.709, 0.658, 15.938], [4.83, 2.28, 14.808], [0.933, 2.898, 12.8], [0.145, 4.302, 13.525], [0.646, 3.172, 15.936], [6.755, 1.148, 20.186], [10.125, 4.981, 19.339], [4.561, 10.132, 15.35], [6.595, 8.593, 20.629], [4.578, 9.781, 17.213], [5.108, 1.09, 17.406], [4.157, 3.807, 16.892], [5.935, 8.862, 17.546], [0.971, 6.913, 14.602], [8.927, 4.312, 15.573]]}, "structure_after_r2SCAN": {"cell_angstrom": [10.5, 10.5, 30.0], "elements": "O O O O O O Si O Si Si Si O O O O O Si Si Si O O O O O O Si Si Si O O O Si O O O O Si O O O O Si O O O O Si Si O O Si Si O O Si O O O O O Si Si Si Si O O O Si O O O Si O O Hf O O Hf O Hf O O O Hf O Hf O O O O Hf O Hf Hf Hf Hf O O O O O O Hf O O O Hf O Hf O O O O Hf O O Hf Hf O O O Hf O O Hf O Hf O O O Hf Hf O O O Hf Hf O O O O Hf O O Zr O O O Mo O O Zr Mo O O O Zr O O Mo O O O Zr O O Mo O O O O O", "tags": "1011100110110100010100100110001000010111100100001000111100111110010101012111221222212211122121112112112221111211222212122112211221112212211122211111111111111111111111111111", "positions_angstrom": [[8.01, 2.241, 10.263], [5.072, 6.774, 6.459], [5.021, 6.87, 10.013], [8.552, 2.394, 12.99], [0.896, 8.312, 11.933], [7.881, 7.636, 6.122], [1.552, 8.604, 6.464], [6.672, 8.615, 11.007], [4.452, 5.386, 9.628], [4.148, 9.952, 6.297], [7.681, 9.864, 11.04], [3.266, 4.812, 10.584], [2.979, 3.093, 6.366], [3.462, 1.202, 12.965], [3.766, 5.393, 8.189], [9.77, 1.144, 8.554], [4.413, 2.364, 6.598], [3.01, 10.635, 11.832], [8.202, 1.289, 8.958], [5.75, 4.466, 9.957], [1.189, 4.68, 7.948], [5.832, 3.13, 6.29], [1.364, 0.271, 11.818], [2.469, 7.542, 7.329], [9.342, 5.638, 5.401], [0.919, 6.761, 11.458], [4.028, 1.458, 14.49], [9.357, 4.074, 5.848], [6.7, 7.83, 8.314], [0.802, 9.751, 7.328], [1.142, 6.568, 9.872], [0.252, 5.694, 8.809], [4.373, 0.968, 5.75], [9.897, 6.681, 7.809], [2.63, 5.498, 5.866], [7.862, 6.622, 10.093], [3.447, 0.871, 8.751], [7.019, 0.478, 11.973], [0.511, 9.654, 9.73], [6.101, 2.843, 11.963], [9.925, 6.267, 11.827], [7.42, 2.819, 6.57], [1.883, 1.278, 8.568], [7.692, 4.815, 11.783], [0.444, 3.66, 5.76], [4.423, 2.023, 8.186], [1.805, 4.212, 6.491], [0.62, 0.262, 8.567], [3.621, 0.5, 10.357], [3.784, 10.035, 7.89], [9.432, 7.019, 6.269], [6.34, 7.835, 6.736], [3.311, 9.129, 12.409], [9.694, 4.855, 9.732], [6.527, 7.484, 9.863], [0.931, 2.835, 11.338], [8.34, 2.939, 5.162], [7.462, 1.465, 7.503], [6.393, 5.094, 14.965], [5.0, 5.248, 12.393], [6.139, 4.379, 11.559], [8.788, 5.579, 10.874], [3.394, 5.081, 12.168], [3.541, 6.37, 6.914], [8.438, 3.956, 7.246], [7.752, 10.32, 9.484], [2.795, 9.296, 5.592], [7.5, 2.025, 11.861], [5.598, 9.187, 6.172], [9.213, 9.692, 11.625], [0.24, 7.899, 5.725], [0.288, 9.688, 11.303], [8.054, 3.979, 22.57], [0.53, 1.683, 13.976], [2.816, 7.356, 20.422], [3.59, 6.891, 18.522], [8.054, 10.98, 22.571], [4.216, 2.225, 23.068], [1.189, 10.493, 19.705], [1.55, 7.474, 24.163], [8.098, 2.227, 24.528], [10.582, 7.476, 22.769], [10.581, 3.976, 22.771], [7.968, 3.811, 20.458], [2.845, 5.725, 24.539], [1.551, 3.974, 24.163], [1.339, 7.833, 19.118], [0.136, 6.511, 17.256], [9.194, 7.603, 19.008], [8.098, 5.727, 24.526], [6.805, 3.974, 24.157], [3.61, 9.171, 20.916], [9.468, 5.725, 23.055], [2.894, 11.049, 20.449], [2.539, 4.056, 20.445], [7.847, 7.704, 20.457], [0.404, 2.225, 24.583], [1.52, 2.33, 20.572], [9.386, 9.266, 20.931], [5.658, 2.224, 24.588], [8.954, 5.699, 20.84], [3.301, 9.348, 17.176], [1.551, 10.974, 24.163], [0.404, 5.726, 24.585], [2.804, 7.478, 22.581], [6.517, 6.811, 19.35], [0.992, 11.212, 16.006], [9.29, 2.217, 20.959], [8.065, 10.886, 20.475], [10.58, 10.974, 22.772], [1.488, 1.769, 17.677], [4.067, 2.3, 20.905], [5.329, 10.975, 22.776], [6.804, 7.474, 24.156], [2.845, 2.228, 24.54], [5.657, 9.224, 24.588], [0.242, 5.578, 15.467], [9.468, 2.225, 23.056], [6.062, 4.232, 20.157], [2.803, 3.979, 22.58], [8.055, 7.479, 22.57], [5.26, 2.469, 19.05], [1.229, 4.141, 18.712], [2.846, 9.227, 24.537], [4.217, 9.224, 23.066], [9.285, 3.906, 18.943], [10.626, 2.208, 19.131], [5.658, 5.724, 24.588], [8.097, 9.226, 24.525], [9.293, 11.052, 18.849], [2.162, 7.559, 17.184], [10.369, 9.296, 18.821], [0.403, 9.224, 24.585], [5.329, 3.975, 22.776], [1.711, 9.817, 14.509], [6.805, 10.974, 24.158], [9.468, 9.225, 23.055], [3.717, 3.849, 18.79], [4.217, 11.119, 18.931], [1.368, 5.78, 20.633], [5.329, 7.474, 22.774], [4.216, 5.724, 23.067], [2.803, 10.981, 22.581], [0.667, 9.381, 16.978], [5.205, 5.547, 18.826], [2.781, 1.844, 15.482], [3.989, 5.719, 20.846], [7.375, 2.595, 15.697], [5.933, 3.707, 15.788], [2.215, 5.731, 16.348], [6.194, 4.1, 17.706], [9.19, 2.878, 14.911], [2.266, 8.316, 13.845], [2.298, 6.345, 12.327], [3.398, 7.775, 15.001], [2.827, 3.93, 13.133], [2.425, 3.654, 16.898], [9.729, 1.387, 16.171], [5.101, 2.63, 14.421], [1.158, 3.048, 12.989], [0.081, 4.361, 13.403], [0.791, 3.649, 15.716], [6.994, 1.957, 19.867], [10.364, 5.771, 19.15], [4.675, 10.6, 15.159], [6.829, 9.398, 20.378], [4.756, 10.433, 17.053], [5.258, 1.761, 17.129], [4.171, 4.196, 16.219], [6.103, 9.496, 17.377], [0.87, 7.261, 14.372], [8.992, 4.784, 15.504]]}, "run_times": ["melt and quench of 2 cells with the learned potential PET-MAD, 64 runs (172 atoms): 2,144 to 6,633 s each on 4 vCPUs (AMD EPYC, Intel Xeon).", "r²SCAN relaxation, 127 runs (172 atoms): 118 to 975 s each on 16 vCPUs (AMD EPYC, Intel Xeon).", "HSE06 single point, 4 runs (172 atoms): 532 to 841 s each on 16 vCPUs (AMD EPYC)."]}